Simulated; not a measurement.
{"formula": "SnBrCl", "space_group": "Pnma", "property": "band gap", "method": {"name": "HSE06, without phonons or spin–orbit coupling, but for the values that name the coupling", "program": "dft", "known_error": "In our tests on 31 oxides and halides of Zn, Cd, Ga, In, Ge, Sn or Sb, HSE06's gap was nearly always narrower than the measured one, by 0.55 eV on average."}, "notes": ["HSE06's band edges were sought on its k-mesh, at points where the ground state's bands lie at or near their edges, and where its own levels pointed to a narrower gap. So a place that symmetry doesn't fix is usually taken from those bands, and is only rough.", "The change that spin–orbit coupling makes to the gap is from HSE06 made self-consistent with it.", "Coordinates of k are in the reciprocal axes of the conventional cell."], "structure": {"cell": {"a": 8.3, "b": 4.18, "c": 9.817}, "sites": [["Sn", "4c", 0.1406, 0.25, 0.162], ["Br", "4c", -0.0038, 0.25, 0.6736], ["Cl", "4c", 0.3489, 0.25, 0.445]], "relaxed_in": "r²SCAN+rVV10", "starting_structure": "a calculated one from the Materials Cloud three-dimensional crystals database, as copied in the data set Massive Atomic Diversity"}, "values": {"band_gap_eV": 3.4, "gap_type": "direct", "valence_top_at": "near k = (0, 0, 0.36)", "conduction_bottom_at": "near k = (0, 0, 0.36)", "least_direct_gap_eV": 3.4, "band_gap_with_spin_orbit_eV": 3.33, "least_direct_gap_with_spin_orbit_eV": 3.33}, "ground_state": {"method": "r²SCAN+rVV10", "program": "dft", "energy_above_hull_meV_per_atom": 0, "band_gap_eV": 2.92, "band_gap_with_spin_orbit_eV": 2.86, "magnetic_order": "none"}, "run_times": {"this_property": ["HSE06 single point with band energies, 2 runs (12 atoms): 11 s (12 k-points, bands at 1 k-point) and 24 s (32 k-points, bands at 5 k-points) on 16 vCPUs (AMD EPYC).", "HSE06+SOC single point with band energies (12 atoms, 12 k-points, bands at 1 k-point): 89 s on 16 vCPUs (AMD EPYC).", "Together these used 33 vCPU-minutes."]}}